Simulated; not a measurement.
{"title": "Ligand's substitution by a radical, on α-cristobalite SiO₂(101) with 4.9 single silanols per nm²: first GaEt₃ binds at O–H and loses Et as C₂H₆; and in this step the radical OH replaces the grafted group's Et, which leaves as a radical", "sort": "ligand's substitution by a radical", "process": "Steps of this sort occur in a plasma's half-cycle of atomic layer deposition. These molecules and this surface are one of many combinations that were calculated for comparison, and need not be a working process.", "equation": "O–GaEt₂* + OH → O–GaEt(OH)* + Et", "notation": "A star marks what is bound to the surface. The atoms before a grafted atom count the surface's hydrogens that its ligands have taken, and it may be bonded to more. Et is ethyl.", "surface": "α-cristobalite SiO₂(101) with 4.9 single silanols per nm², carrying the product of O–H* + GaEt₃ → O–GaEt₂* + C₂H₆. Its Ga atom is bonded to one O and one OH of the face's own", "molecules": ["GaEt₃, triethylgallium (TEGa)", "OH, hydroxyl radical"], "series": [{"series": "on several surfaces: first GaEt₃ binds at X–H and loses Et as C₂H₆; and in this step the radical OH replaces the grafted group's Et, which leaves as a radical", "what_changes": "the surface", "here": "α-cristobalite SiO₂(101) with 4.9 single silanols per nm²"}, {"series": "on α-cristobalite SiO₂(101) with 4.9 single silanols per nm²: first MEt₃ binds at O–H and loses Et as C₂H₆; and in this step the radical OH replaces the grafted group's Et, which leaves as a radical", "what_changes": "the central atom M", "here": "Ga"}, {"series": "on α-cristobalite SiO₂(101) with 4.9 single silanols per nm²: first GaL₃ binds at O–H and loses L as HL; and in this step the radical OH replaces the grafted group's L, which leaves as a radical", "what_changes": "the ligand L", "here": "Et"}, {"series": "on α-cristobalite SiO₂(101) with 4.9 single silanols per nm²: first GaEt₃ binds at O–H and loses Et as C₂H₆; and in this step the radical R replaces the grafted group's Et, which leaves as a radical", "what_changes": "the radical R", "here": "OH"}], "method": {"slab": "The slab was cut from the bulk crystal, with two sheets of tetrahedra. Its lowest layers are held at the bulk's places, and their cut bonds are capped with H. Its top was annealed with the learned potential PET-MAD-S 1.6, and r²SCAN+rVV10 then chose among several forms. The cell has r²SCAN+rVV10's own lattice constants. For this record DFT relaxed all but the 40 held atoms of the slab's 126 (GaSi₃₂C₄H₂₅O₆₄), in a periodic cell of 12.86 by 12.86 Å at 99° (1.63 nm²) that is 25 Å high.", "dft": "Plane-wave PAW DFT in our DFT code, with a cutoff of 540 eV (around which the plane waves fade out), the Γ point alone, Gaussian smearing of 0.01 eV and a dipole correction. Each gas is one molecule in a box, at the same cutoff. Structures were converged on r²SCAN+rVV10's own forces, to 0.03 eV/Å unless a doubt says otherwise, by our optimiser, in which a learned potential only chooses the next point. Each energy is then a single point with a search for lower electronic states, magnetic ones included. The values in HSE06-D3(BJ), rev-vdW-DF2, RPBE and ωB97M-V are such single points on r²SCAN+rVV10's structures, and not those methods' own minima or saddles. RPBE has no dispersion term, so can put a state that dispersion binds, as it does a large adsorbed molecule, far too high.", "search": "Paths were searched with the potential PET-MAD (PET-MAD-S 1.6, learned from r²SCAN without spin), with D3(BJ) added. From 2 choices of reacting atoms it relaxed 224 poses with the bonds half made, tried to climb from 34 of them to saddles, and drove the bonds from 20 other starts, and found 8 paths, repeats included. 2 of the lowest paths were then tried in DFT. The record gives one that runs downhill from the gas if there is one, and otherwise the lowest, preferring those without side reactions. A lower path, or another reaction altogether, may exist. Any barrier between the gas and the path's start wasn't searched for in DFT.", "clusters": "A value “on a cluster” is the slab's in ωB97M-V, plus the named method's less ωB97M-V's on C3H18GaO4Si2, which is cut from each structure around the reacting atoms, with H on its 8 cut bonds. A gas is its own cluster. Those runs are our DFT code's, all-electron and scalar-relativistic, with the functionals in x2c-TZVPPall with added diffuse functions, and with no counterpoise correction. CCSD(T) is on restricted Hartree–Fock orbitals, with a frozen core and frozen natural orbitals, in x2c-TZVPPall, and MP2 adds the step to x2c-QZVPPall with diffuse functions, without extrapolating. Whatever the cluster leaves out, such as most of a molecule's binding by dispersion, stays the hybrid's. As a test of the cut, the change from r²SCAN+rVV10 to ωB97M-V in the reaction energy differs by 0.09 eV between cluster and slab, or 5% of that value.", "zero_point_terms": "They are harmonic, from the vibrations of 16 atoms at and around the reacting bonds, with all the others held. Each is for r²SCAN+rVV10's own states, and needn't suit a method whose value is between others.", "warnings": "The optimiser's points go through the program's interface for dynamics, which can warn of a trajectory's energy whenever the search jumps to an unrelated structure. A real change of electronic state at a given structure shows against its single point, and is then listed as a doubt."}, "known_errors": ["This sort of step hasn't been checked against measurements. Where 17 of our saddles' energies from the gas were set against experiments, mostly for small molecules on silicon and metals, r²SCAN+rVV10 was off by 0.38 eV on average (70% of their mean size), and too low in 16. On the same structures the error was 0.30 eV (55%) in rev-vdW-DF2, 0.28 eV (51%) in RPBE.", "In 97 random steps of this kind, searched with one potential, a second search with twice the tries found a path more than 0.1 eV lower, or one with no barrier, in 16, where barriers averaged 0.9 eV. Three slower ones hadn't ended, and neither search can find a mechanism that wasn't among its routes.", "On our structures, mostly of non-metals, VASP's single points repeated 133 of r²SCAN+rVV10's barriers to 0.008 eV on average (1% of their mean size), and 159 reaction energies to 0.012 eV (1%). A finer k-mesh moved such values by under 0.01 eV on average (under 1%), and by 0.17 eV at most.", "Energies are electronic ones, extrapolated to no smearing, with no zero-point, thermal or entropy terms and no spin–orbit coupling. They hold for this slab and coverage, and the slab's size wasn't varied for this case."], "doubts": ["Some of these results are doubtful; see the notes after them."], "reacting_bonds": {"site_and_mechanism": "at the grafted Ga", "bonds_to_form": ["Ga112–O127"], "bonds_to_break": ["Ga112–C114"]}, "outcome": "No saddle was found, and the barrier is unknown. It's probably small, as the path reached the product from a minimum with no clear hump.", "values": [{"quantity": "barrier", "definition": "No saddle was found, in r²SCAN+rVV10. The other methods didn't test that.", "eV": null}, {"quantity": "adsorption energy, with the surface already a radical", "definition": "The energy of the adsorbed complex less that of the reactants apart. In that state the surface already has unpaired spins, so the gas isn't merely adsorbed. Only places near the reacting sites were searched.", "eV": {"r²SCAN+rVV10": -2.28, "CCSD(T) on a cluster": -1.98, "HSE06-D3(BJ)": -2.11, "rev-vdW-DF2": -2.33, "RPBE": -2.12, "ωB97M-V": -1.96}, "agreement": "The slab's 4 methods with dispersion agree on the sign, and span 0.37 eV, or 16% of r²SCAN+rVV10's value. RPBE, without dispersion, has the same sign as r²SCAN+rVV10.", "zero_point_term_to_add_eV": {"r²SCAN+rVV10": 0.09}}, {"quantity": "reaction energy", "definition": "The energy of the products apart less that of the reactants apart. It's negative where the step releases energy. The surface after was relaxed from this path's end, and may not be in its lowest form.", "eV": {"r²SCAN+rVV10": -1.78, "CCSD(T) on a cluster": -1.6, "HSE06-D3(BJ)": -1.64, "rev-vdW-DF2": -1.71, "RPBE": -1.92, "ωB97M-V": -1.56}, "agreement": "The slab's 4 methods with dispersion agree on the sign, and span 0.22 eV, or 12% of r²SCAN+rVV10's value. RPBE, without dispersion, has the same sign as r²SCAN+rVV10.", "zero_point_term_to_add_eV": {"r²SCAN+rVV10": -0.02}}, {"quantity": "reaction energy to the lowest product found", "definition": "The same equation's energy, to the lowest product of a separate search over sites and conformers, which a learned potential proposed and DFT relaxed. No path to that product was calculated. This case's series take this value. Its route or site, before it relaxed: at the grafted Ga. In it Ga112 is bonded to O98, O127, C114 and O104; O127 is bonded to H128 and Ga112.", "eV": {"r²SCAN+rVV10": -1.98, "HSE06-D3(BJ)": -1.82, "rev-vdW-DF2": -1.94, "RPBE": -2.1, "ωB97M-V": -1.78}, "agreement": "The slab's 4 methods with dispersion agree on the sign, and span 0.20 eV, or 10% of r²SCAN+rVV10's value. RPBE, without dispersion, has the same sign as r²SCAN+rVV10."}, {"quantity": "reaction energy before anything leaves", "definition": "The energy of the path's end less that of the reactants apart.", "eV": {"r²SCAN+rVV10": -2.09, "CCSD(T) on a cluster": -1.88, "HSE06-D3(BJ)": -1.95, "rev-vdW-DF2": -2.02, "RPBE": -1.8, "ωB97M-V": -1.88}, "agreement": "The slab's 4 methods with dispersion agree on the sign, and span 0.21 eV, or 10% of r²SCAN+rVV10's value. RPBE, without dispersion, has the same sign as r²SCAN+rVV10.", "zero_point_term_to_add_eV": {"r²SCAN+rVV10": 0.04}}, {"quantity": "desorption energy of what leaves", "definition": "The energy of the products apart less that of the path's end. It includes the surface's relaxation afterwards, and no barrier to it was searched for.", "eV": {"r²SCAN+rVV10": 0.31, "CCSD(T) on a cluster": 0.27, "HSE06-D3(BJ)": 0.31, "rev-vdW-DF2": 0.3, "RPBE": -0.13, "ωB97M-V": 0.32}, "agreement": "The slab's 4 methods with dispersion agree on the sign, and span 0.02 eV, or 6% of r²SCAN+rVV10's value. RPBE, without dispersion, has the opposite sign to r²SCAN+rVV10.", "zero_point_term_to_add_eV": {"r²SCAN+rVV10": -0.06}}], "states": {"about": "All of these are r²SCAN+rVV10's, unless a key names another method. An atom's number is its place in the cell, and a bonded neighbour is any atom within about 1.3 times the sum of the covalent radii, which at a saddle can be a mere contact. Energies count from the surface before the step, with any arriving gas far away. Stiff vibrations are the harmonic ones above 1300 cm⁻¹, of the atoms around the reacting bonds alone. Atoms' moments are Hirshfeld's. A slab's gap and edges are those of the whole thin slab at its k-points, surface states and underside included, so they aren't the material's own. Where a molecule has no bound empty level, its LUMO is a state of its box. The dipole is the whole cell's, and is positive where its positive end is on top.", "in_order": [{"state": "the surface before the step", "is": "a minimum", "lengths_Å": {"Ga112–C114": 1.96}, "bonded_neighbours_Å": {"Ga112": "O98 1.89, O104 2.25, C114 1.96, C121 1.96", "C114": "H119 1.09, H118 1.09, C113 1.53, Ga112 1.96"}, "bader_charges_e": {"Ga112": 1.49, "C114": -0.36}, "gap_eV": {"r²SCAN+rVV10": 4.68, "HSE06-D3(BJ)": 5.46}, "band_edges_from_the_vacuum_eV": {"r²SCAN+rVV10": {"highest_filled": -6.14, "lowest_empty": -1.46}, "HSE06-D3(BJ)": {"highest_filled": -6.71, "lowest_empty": -1.25}}, "dipole_e_Å": 0.04}, {"state": "the arriving gas", "is": "a molecule of HO", "stiff_vibrations_per_cm": [3717], "bonded_neighbours_Å": {"O127": "H128 0.97"}, "bader_charges_e": {"O127": -0.56}, "moments_muB": {"molecule": 1.0, "O127": 0.96}, "homo_lumo_gap_eV": {"r²SCAN+rVV10": 2.34, "HSE06-D3(BJ)": 4.1}}, {"state": "the adsorbed complex", "is": "a minimum off the path, the lowest that was found with the gas whole, which may lie at another site", "energy_eV": -2.28, "lengths_Å": {"O127–Ga112": 1.85, "H128–Ga112": 2.42}, "bonded_neighbours_Å": {"Ga112": "O98 1.78, O127 1.85, C121 1.97, C114 2.23", "O127": "H128 0.96, Ga112 1.85", "H128": "O127 0.96"}, "bader_charges_e": {"Ga112": 1.61, "O127": -1.23, "H128": 0.57, "sum over the atoms from the gas": -0.66}, "moments_muB": {"cell": 1.0, "C114": 0.48, "Ga112": 0.12, "C121": 0.11}, "gap_eV": {"r²SCAN+rVV10": 1.78, "HSE06-D3(BJ)": 2.53}, "dipole_e_Å": 0.8, "other_bonds_since_the_reactants": "O104–Ga112 parted"}, {"state": "the path's start", "is": "a minimum", "energy_eV": -2.1, "lengths_Å": {"Ga112–O127": 1.82, "Ga112–C114": 2.39}, "other_bonds_since_the_reactants": "O104–Ga112 parted"}, {"state": "the path's end", "is": "a minimum", "energy_eV": -2.09, "lengths_Å": {"Ga112–O127": 1.83, "Ga112–C114": 2.77}, "bonded_neighbours_Å": {"Ga112": "O98 1.81, O127 1.83, O105 2.38, C121 1.95", "C114": "H118 1.08, H119 1.08, C113 1.48", "O127": "H128 0.96, Ga112 1.83"}, "bader_charges_e": {"Ga112": 1.7, "C114": -0.11, "O127": -1.23}, "moments_muB": {"cell": 1.0, "C114": 0.65}, "gap_eV": {"r²SCAN+rVV10": 2.86, "HSE06-D3(BJ)": 3.58}, "dipole_e_Å": 0.34, "other_bonds_since_the_reactants": "O105–Ga112 formed, and O104–Ga112 parted"}, {"state": "the surface after the step", "is": "a minimum", "lengths_Å": {"Ga112–O127": 1.83}, "stiff_vibrations_per_cm": [1448, 3040, 3087, 3813, 3815], "bonded_neighbours_Å": {"Ga112": "O98 1.81, O127 1.83, O105 2.15, C121 1.95", "O127": "H128 0.96, Ga112 1.83"}, "bader_charges_e": {"Ga112": 1.74, "O127": -1.23}, "gap_eV": {"r²SCAN+rVV10": 5.68, "HSE06-D3(BJ)": 6.52}, "band_edges_from_the_vacuum_eV": {"r²SCAN+rVV10": {"highest_filled": -7.08, "lowest_empty": -1.4}, "HSE06-D3(BJ)": {"highest_filled": -7.75, "lowest_empty": -1.23}}, "dipole_e_Å": 0.2, "other_bonds_since_the_reactants": "O105–Ga112 formed, and O104–Ga112 parted"}, {"state": "the leaving gas", "is": "a molecule of C₂H₅", "bonded_neighbours_Å": {"C114": "H118 1.08, H119 1.08, C113 1.48"}, "bader_charges_e": {"C114": -0.07}, "moments_muB": {"molecule": 1.0, "C114": 0.74}, "homo_lumo_gap_eV": {"r²SCAN+rVV10": 3.42, "HSE06-D3(BJ)": 4.01}}]}, "structures": {"about": "Positions in Å of the reacting groups and the atoms that hold them, with the vacuum along +z. The slab is periodic in its plane, so two bonded atoms may be printed a cell apart. The minima and saddles are r²SCAN+rVV10's.", "the path's start": "O98 1.21 11.27 13.87; O105 1.18 14.79 14.26; Ga112 0.33 11.80 15.36; C113 -0.78 8.81 15.38; C114 0.19 9.57 16.21; H115 -0.54 8.86 14.31; H116 -0.73 7.75 15.65; H117 -1.81 9.14 15.53; H118 -0.09 9.86 17.22; H119 1.25 9.41 16.04; C121 1.32 12.70 16.77; O127 -1.45 12.12 15.19; H128 -1.93 11.48 14.65", "the path's end": "O98 1.32 11.43 13.79; O105 1.19 14.63 14.20; Ga112 0.84 12.48 15.17; C113 -0.67 9.27 15.55; C114 0.31 10.04 16.36; H115 -0.36 9.16 14.51; H116 -0.77 8.25 15.95; H117 -1.67 9.70 15.58; H118 0.00 10.51 17.28; H119 1.37 9.84 16.24; C121 1.95 13.07 16.67; O127 -0.96 12.78 15.23; H128 -1.45 12.00 14.94"}, "notes_on_the_results": {"doubts": ["In the adsorbed complex the surface's own atoms have moments of 1.0 μB in all, where they had almost none. So an electron has already passed, or a bond has opened, and any value that counts from that state isn't from the unreacted gas.", "Another proposed path, which might be lower, came to nothing in DFT. The path has a hump, at which no saddle was found."]}, "run_times": ["search for the lowest product with the learned potential PET-MAD and D3(BJ), 2 runs (128 to 134 atoms): 369 to 776 s each on 16 vCPUs (AMD EPYC, Intel Xeon).", "first guesses at the step's saddles with the learned potential PET-MAD and D3(BJ) (134 atoms): 675 s on 16 vCPUs (AMD EPYC).", "relaxations with a learned potential, and not DFT (126 atoms): 46 s on one shared H100.", "checks of the proposed structures with the learned potential PET-MAD and D3(BJ) (134 atoms): 34 s on 8 vCPUs (Intel Xeon).", "r²SCAN+rVV10 relaxation in our DFT code, with the learned potential PET-MAD choosing the steps, 13 runs (112 to 128 atoms): 32 to 820 s each on 16 vCPUs (AMD EPYC, Intel Xeon).", "r²SCAN+rVV10 single point in our DFT code, with a search for lower electronic states, 15 runs (112 to 128 atoms): 43 to 434 s each on 16 vCPUs (AMD EPYC, AMD EPYC 9755, Intel Xeon).", "r²SCAN+rVV10 relaxation of a molecule in our DFT code, with the learned potential PET-MAD choosing the steps, 3 runs (2 to 22 atoms): 30 to 48 s each on 8 vCPUs (AMD EPYC).", "r²SCAN+rVV10 single point of a molecule in our DFT code, with a search for lower electronic states, 3 runs (2 to 22 atoms): 20 to 39 s each on 8 vCPUs (AMD EPYC, AMD EPYC 9755).", "search for the step's paths with the learned potential PET-MAD and D3(BJ) (128 atoms): 6,012 s on 16 vCPUs (AMD EPYC).", "r²SCAN+rVV10 search for saddles and their ends in our DFT code, with the learned potential PET-MAD choosing the steps (128 atoms): 12,501 s on 16 vCPUs (Intel Xeon).", "rev-vdW-DF2 single point in our DFT code, with a search for lower electronic states, 2 runs (121 to 126 atoms): 57 to 67 s each on 16 vCPUs (AMD EPYC).", "RPBE single point in our DFT code, with a search for lower electronic states, 2 runs (121 to 126 atoms): 51 to 56 s each on 16 vCPUs (AMD EPYC, Intel Xeon).", "HSE06-D3(BJ) single point in our DFT code, with a search for lower electronic states (121 atoms): 14 s on one H100.", "ωB97M-V single point in our DFT code, with a search for lower electronic states (121 atoms): 27 s on one H100.", "rev-vdW-DF2 single point of a molecule in our DFT code, with a search for lower electronic states, 2 runs (2 to 7 atoms): 20 to 37 s each on 8 vCPUs (AMD EPYC, AMD EPYC 9755).", "RPBE single point of a molecule in our DFT code, with a search for lower electronic states, 2 runs (2 to 7 atoms): 9 to 16 s each on 8 vCPUs (AMD EPYC).", "HSE06-D3(BJ) single point of a molecule in our DFT code, with a search for lower electronic states, 2 runs (2 to 7 atoms): 11 to 27 s each on 8 vCPUs (AMD EPYC, Intel Xeon).", "ωB97M-V single point of a molecule in our DFT code, with a search for lower electronic states, 2 runs (2 to 7 atoms): 33 to 58 s each on 8 vCPUs (AMD EPYC, AMD EPYC 9755).", "HSE06-D3(BJ) single point in our DFT code, with a search for lower electronic states (126 atoms): 19 s on one H200.", "ωB97M-V single point in our DFT code, with a search for lower electronic states (126 atoms): 29 s on one H200.", "rev-vdW-DF2 single points on 3 structures in our DFT code, with a search for lower electronic states (128 atoms): 437 s on 16 vCPUs (Intel Xeon).", "RPBE single points on 3 structures in our DFT code, with a search for lower electronic states (128 atoms): 256 s on 16 vCPUs (Intel Xeon).", "HSE06-D3(BJ) single points on 3 structures in our DFT code, with a search for lower electronic states (128 atoms): 48 s on one H100.", "ωB97M-V single points on 3 structures in our DFT code, with a search for lower electronic states (128 atoms): 85 s on one H100.", "r²SCAN+rVV10 force constants by finite differences in our DFT code, 4 runs (121 to 128 atoms): 370 to 2,330 s each on 16 vCPUs (AMD EPYC, Intel Xeon).", "r²SCAN+rVV10 force constants by finite differences in our DFT code, 2 runs (2 to 7 atoms): 64 to 325 s each on 8 vCPUs (AMD EPYC, Intel Xeon).", "single points of a molecule or a capped cluster in HSE06-D3(BJ), ωB97M-V, r²SCAN+rVV10, in a triple-zeta basis, in our DFT code, 6 runs (2 to 28 atoms): 3 to 58 s each on 8 vCPUs (AMD EPYC, AMD EPYC 9755).", "CCSD(T) of a molecule or a capped cluster in a triple-zeta basis, with MP2 in a quadruple-zeta one, in our DFT code, 3 runs (26 to 28 atoms): 179 to 760 s each on 32 vCPUs (AMD EPYC, Intel Xeon).", "CCSD(T) of a molecule or a capped cluster in a triple-zeta basis, with MP2 in a quadruple-zeta one, in our DFT code, 2 runs (2 to 7 atoms): 6 to 14 s each on 8 vCPUs (AMD EPYC).", "CCSD(T) of a molecule or a capped cluster in a triple-zeta basis, with MP2 in a quadruple-zeta one, in our DFT code (21 atoms): 115 s on 16 vCPUs (AMD EPYC)."]}